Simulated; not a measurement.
{"formula": "CsSb(PO4)2", "space_group": "P-3", "property": "Mössbauer parameters", "of": {"nucleus": "121Sb"}, "method": {"name": "r²SCAN", "program": "dft", "known_error": "In our tests its isomer shifts missed 16 measured ones by 0.5 mm/s on average, and its quadrupole couplings missed 83 measured ones of various elements, three of them Sb's, by 10% in the median."}, "notes": ["The parameters are for atoms at rest. Velocities are for the γ ray of 37.13 keV. The coupling is eQVzz, for the ground level's tabulated quadrupole moment Q of −543 mb (Stone, IAEA, INDC(NDS)-0833, 2021).", "The isomer shift is against InSb, from the density at the nucleus by a straight line that is fitted to the measured shifts of 16 sites. In our tests that line put InSb itself at +0.47 mm/s, and not at zero. How well it ranks similar crystals hasn't been tested.", "Spin–orbit coupling is left out, which can move the gradients at and beside Sb. In our tests it moved some heavy elements' by next to nothing, and Bi's in Bi₂Se₃ by over half.", "The remaining notes are on the crystal's structure and ground state.", "The gap in r²SCAN is typically 20 to 30% too narrow, by our tests."], "structure": {"cell": {"a": 4.851, "c": 9.269}, "sites": [["Cs", "1a", 0, 0, 0], ["Sb", "1b", 0, 0, 0.5], ["P", "2d", "1/3", "2/3", 0.3123], ["O", "2d", "1/3", "2/3", 0.1528], ["O", "6g", 0.0551, 0.3498, 0.3745]], "relaxed_in": "r²SCAN", "starting_structure": "a measured one from the Crystallography Open Database"}, "values": {"sites": {"Sb": {"isomer_shift_mm_per_s": 9.44, "quadrupole_coupling_mm_per_s": 0.12, "Vzz_1e21_V_per_m2": -0.28, "asymmetry": 0, "Vzz_axis": "along c"}}}, "ground_state": {"method": "r²SCAN", "program": "dft", "energy_above_hull_meV_per_atom": 0, "magnetic_order": "none"}, "notes_on_the_results": {"notes": ["By Löwdin's projections, Sb's valence shell holds 0.92 s and 1.66 p electrons, of which the p orbital along the axis of Vzz holds 0.56 electrons, and the two across it 0.55 each on average. These counts move charge from anions to cations, so they compare only between sites with like neighbours, and to about 0.03 electron. In our tests an imbalance of under 0.2 electron followed the gradient poorly. In a few test crystals an s electron was worth about −19 mm/s of shift, and a p electron +1."]}, "run_times": {"this_property": ["r²SCAN single point with electric field gradients (12 atoms, 243 k-points): 10 s on 4 vCPUs (AMD EPYC).", "r²SCAN single point (12 atoms, 243 k-points): 14 s on 4 vCPUs (AMD EPYC).", "Together these used 96 vCPU-seconds."]}}